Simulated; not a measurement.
{"formula": "Sc5CoIn2", "space_group": "Pbam", "property": "plasma frequency and Fermi velocity", "method": {"name": "r²SCAN", "program": "The DFT code and BoltzTraP2 26.3.1", "known_error": "In our tests on 28 metals, its plasma frequencies missed the measured ones by 13% in the median and were mostly too high, most of all in the magnets Fe and FeSn, at 1.7 and 2.6 times the measured."}, "notes": ["BoltzTraP2 interpolated the bands from 1210 irreducible k-points. The sums over the Fermi surface are at 300 K, without spin–orbit coupling. The plasma frequency is Drude's, unscreened. All electrons are taken to have one mean free path λ, which isn't calculated. Correlations that make electrons heavier are left out.", "These are the figures of the magnetic order that is given, and can change much with that order.", "The remaining notes are on the crystal's structure and ground state.", "r²SCAN puts the magnetic metals Cr, Fe and Co too low in energy beside many of their compounds, so one that has been made can seem unstable, most of all where that element is among its competing phases.", "r²SCAN can give a metal moments that are too large, or that the real one lacks, and can choose the wrong order."], "caution": "The crystal's structure or ground state is in some doubt; see the notes after the results.", "structure": {"cell": {"a": 6.208, "b": 11.87, "c": 4.664}, "sites": [["Sc", "2a", 0, 0, 0], ["Sc", "4g", 0.1015, 0.2798, 0], ["Sc", "4h", 0.1704, 0.5946, 0.5], ["Co", "2c", 0, 0.5, 0], ["In", "4h", 0.143, 0.8517, 0.5]], "relaxed_in": "r²SCAN", "starting_structure": "a calculated one from the Alexandria database"}, "values": {"plasma_frequency_eV": 1.47, "rms_fermi_velocity_1e5_m_per_s": 1.68, "resistivity_times_mean_free_path_1e-16_ohm_m2": 42.1, "lowest_plasma_frequency_eV": 1.43, "highest_plasma_frequency_eV": 1.54, "resistivity_times_mean_free_path_along_best_axis_1e-16_ohm_m2": 39.9, "resistivity_times_mean_free_path_along_worst_axis_1e-16_ohm_m2": 45.5}, "ground_state": {"method": "r²SCAN", "program": "dft", "energy_above_hull_meV_per_atom": 69, "magnetic_order": "antiferromagnetic", "kind_of_order_is_decided_in_this_method": false}, "notes_on_the_results": {"notes": ["The plasma frequency is 1.54 eV along b, 1.44 along a and 1.43 along c, with a root mean square of 1.47. On their own k-mesh, these sums have 0.63 states per eV and atom at the Fermi level.", "The resistivity times λ is 39.9 × 10⁻¹⁶ Ω m² along b, 41.4 along a and 45.5 along c, with a harmonic mean of 42.1.", "The remaining notes are on the crystal's structure and ground state.", "The magnetic order is undecided, since the lowest states are too close to rank with confidence."]}, "run_times": {"this_property": ["r²SCAN single point with band energies, 8 runs (16 atoms, 252 k-points, spin-polarised): from 71 s to 3.3 min (both of those: bands at 605 k-points) on 16 vCPUs, summing to 17 min.", "BoltzTraP2, band interpolation and Boltzmann transport, 4 runs (16 atoms, 18 bands): from 5 s (64 irreducible k-points) to 13 s (1,210 irreducible k-points) on 4 vCPUs (AMD EPYC), summing to 30 s.", "Together these used 4.5 vCPU-hours."]}}